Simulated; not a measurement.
{"material": "amorphous Sn₅₄Zn₃₁Zr₈In₇ oxide", "family": "amorphous oxide semiconductors", "design": {"base": "Sn", "second": "In", "second_percent": 7, "third": "Zr", "third_percent": 8, "fourth": "Zn", "fourth_percent": 31}, "nominal_atomic_percent": {"In": 2.64, "O": 62.34, "Sn": 20.34, "Zn": 11.68, "Zr": 3.01}, "method": "One cell of this glass, which learned potentials quenched from the melt and DFT then relaxed. One cell's values scatter about the glass's. Springs kept the hot anions from pairing. So fast a quench leaves more disorder than a real glass has, and the composition may really crystallise or unmix. VASP then calculated the cells in r²SCAN+rVV10 at one k-point, without spin. A cell counts as relaxed if no force is over 0.15 eV/Å. A learned potential proposes how the ions follow a strain or a field, and directions in which it slides are pinned. That can leave one cell's modulus a fifth too high. The moduli are Voigt's averages, an upper bound. Neighbours are counted within 1.32 times the cation's usual distance to its three nearest anions, and their means are over the cations. The mean bond length averages each kind of bond's median. The formation energy is from the elements' crystals and molecules, whose runs had their own cutoff and k-meshes, with no correction. The electrons' responses are plain r²SCAN's. ε∞ is from our DFT code, by perturbation theory on a 3×3×3 mesh, with the cells as VASP had relaxed them. The ions' part of κ is VASP's, with Born charges from a finite field at one k-point. The spectrum is VASP's, of independent electrons on a 3×3×3 mesh, with the empty bands raised by HSE06's shift. Tauc's line is fitted where α is 30,000 to 200,000 per cm, and no gap is given where it ends well below the cells' lowest transitions. The index is at 633 nm, from our DFT code's ε∞, with that spectrum's dispersion.", "check_against_measurements": {"summary": "Against measurements on dense films and bulk glasses of oxides and oxynitrides, this method's mean error, and its root-mean-square error in a change, were: density 1% low and 5% (45 cases); Young's modulus 18% low and 21% (29 cases); index 1% high and 3% (34 cases); dielectric constant κ 3% low and 37% (76 cases); Tauc gap 13% low and 23% (31 cases, and 1 with no value). Over amorphous materials of all sorts, they were 1% high and 2% for 50 bond lengths, and 1% high and 13% for 53 coordination numbers. No formation energy or thermal conductivity was compared. Those cases had ε∞ from VASP's finite field at one k-point, so the index and κ with our DFT code's ε∞ haven't been compared with measurements.", "properties": {"density": {"bar": "met", "least_change_taken_as_resolved": "12%"}, "Young's modulus": {"bar": "missed, with an error in a change of 21% (23% among films), against a bar of 11% and 64% for predicting no change", "least_change_taken_as_resolved": "26%"}, "refractive index": {"bar": "missed, with an error in a change of 4.1% among films, against a bar of 3.5% and 19% for predicting no change", "least_change_taken_as_resolved": "7%"}, "dielectric constant κ": {"bar": "missed, with an error in a change of 37% (45% among films), against a bar of 15% and 90% for predicting no change", "least_change_taken_as_resolved": "57%"}, "mean bond length": {"bar": "missed, with an error in a change of 2.7% among films, against a bar of 2% and 22% for predicting no change", "least_change_taken_as_resolved": "4%"}, "mean coordination number": {"bar": "missed, with an error in a change of 13% (15% among films), against a bar of 10% and 69% for predicting no change", "least_change_taken_as_resolved": "17%"}}}, "atoms_in_the_cell": {"In": 2, "O": 63, "Sn": 21, "Zn": 12, "Zr": 3}, "density_g_per_cm3": 6.159, "youngs_modulus_gpa": 93.164, "mean_coordination": 5.395, "mean_bond_length_angstrom": 2.059, "formation_energy_ev_per_atom": -1.845, "static_dielectric_constant": 14.755, "refractive_index": 2.102, "bulk_modulus_gpa": 89.259, "shear_modulus_gpa": 35.129, "electronic_dielectric_constant": 4.224, "hse06_gap_between_levels_at_gamma_ev": 2.38, "failures": [], "structure_from_the_learned_potential": {"cubic_cell_side_angstrom": 10.927, "positions_angstrom": {"In": [[6.79, 6.913, 0.412], [1.932, 3.969, 1.321]], "O": [[2.685, 5.85, 0.814], [5.665, 4.727, 0.293], [3.994, 1.748, 8.18], [7.911, 0.589, 4.49], [9.642, 9.373, 2.597], [2.526, 0.345, 2.209], [2.107, 1.787, 5.426], [5.115, 7.156, 10.146], [2.377, 8.143, 10.074], [0.11, 4.818, 0.474], [7.065, 2.545, 9.827], [9.555, 4.562, 8.554], [0.45, 10.25, 0.631], [5.873, 6.33, 5.855], [4.507, 1.797, 0.313], [1.063, 8.905, 7.773], [10.724, 10.765, 6.124], [6.262, 2.201, 6.312], [6.143, 4.9, 8.102], [5.466, 10.321, 6.272], [4.866, 6.006, 2.861], [2.794, 3.76, 10.068], [3.282, 3.045, 2.736], [3.936, 4.334, 5.84], [7.973, 7.748, 4.746], [0.108, 0.6, 3.236], [9.482, 10.288, 9.451], [8.336, 5.767, 10.476], [9.871, 2.215, 6.655], [10.891, 7.925, 4.671], [2.164, 9.608, 4.485], [2.919, 10.607, 10.144], [4.5, 0.692, 3.855], [3.984, 8.334, 7.992], [4.826, 9.529, 1.003], [8.929, 0.427, 0.953], [9.764, 7.106, 7.267], [10.017, 2.435, 10.005], [9.905, 7.136, 1.367], [2.185, 5.527, 3.704], [8.021, 4.808, 6.002], [0.925, 5.844, 8.984], [1.197, 0.731, 8.714], [10.725, 8.153, 10.197], [7.048, 7.667, 8.007], [2.039, 6.658, 6.29], [0.423, 4.566, 5.681], [1.387, 2.184, 0.188], [6.308, 1.454, 2.138], [4.025, 7.859, 4.683], [9.615, 5.45, 3.314], [5.892, 3.735, 4.167], [5.765, 10.213, 9.139], [8.515, 9.509, 6.68], [1.532, 7.987, 2.407], [3.621, 5.742, 8.39], [7.399, 6.976, 2.354], [0.59, 3.171, 2.741], [8.112, 3.563, 1.55], [7.717, 8.684, 10.637], [7.627, 0.594, 7.986], [5.911, 9.26, 3.776], [1.292, 3.21, 7.787]], "Sn": [[2.157, 7.222, 8.185], [5.646, 0.861, 7.684], [4.026, 4.533, 3.841], [4.196, 9.876, 4.782], [9.457, 9.335, 0.477], [0.818, 1.414, 6.875], [4.269, 9.111, 10.03], [3.987, 5.349, 10.349], [1.019, 9.812, 9.621], [2.059, 7.438, 4.4], [10.436, 8.816, 6.452], [6.022, 4.172, 6.173], [9.246, 5.134, 1.31], [9.324, 7.469, 3.291], [6.408, 2.873, 0.74], [5.293, 6.788, 7.785], [2.961, 1.684, 9.865], [9.747, 4.18, 6.637], [1.794, 1.759, 3.505], [1.027, 9.873, 2.636], [4.576, 0.402, 1.803]], "Zn": [[8.781, 0.682, 6.267], [8.017, 6.78, 6.466], [7.245, 9.744, 5.123], [7.66, 4.325, 9.257], [9.974, 6.591, 9.157], [10.643, 1.349, 0.652], [8.945, 0.415, 2.899], [6.263, 1.758, 4.198], [0.373, 4.732, 3.827], [2.183, 4.57, 6.606], [1.084, 7.072, 0.593], [8.57, 1.267, 9.688]], "Zr": [[5.967, 7.233, 3.915], [7.691, 9.502, 8.666], [0.452, 3.785, 9.563]]}}, "structure_relaxed_by_dft": {"cubic_cell_side_angstrom": 10.889, "positions_angstrom": {"In": [[6.751, 6.899, 0.407], [1.959, 4.014, 1.335]], "O": [[2.744, 5.846, 0.768], [5.64, 4.653, 0.315], [4.006, 1.712, 8.22], [7.84, 0.605, 4.466], [9.566, 9.385, 2.618], [2.606, 0.216, 2.204], [2.118, 1.758, 5.358], [5.119, 7.095, 10.041], [2.387, 8.101, 10.021], [0.143, 4.86, 0.467], [7.0, 2.479, 9.784], [9.511, 4.47, 8.571], [0.441, 10.178, 0.633], [5.798, 6.31, 5.801], [4.55, 1.684, 0.402], [1.073, 8.902, 7.728], [10.719, 10.746, 6.053], [6.286, 2.226, 6.361], [6.098, 4.895, 8.095], [5.448, 10.355, 6.28], [4.844, 6.005, 2.849], [2.81, 3.715, 10.005], [3.342, 3.048, 2.679], [3.918, 4.281, 5.82], [7.862, 7.763, 4.733], [0.143, 0.712, 2.996], [9.601, 10.16, 9.329], [8.288, 5.721, 10.452], [9.862, 2.232, 6.565], [10.812, 7.876, 4.653], [2.084, 9.598, 4.513], [2.89, 10.538, 10.104], [4.439, 0.78, 3.884], [3.958, 8.334, 7.924], [4.883, 9.384, 0.952], [8.823, 0.329, 0.81], [9.712, 7.129, 7.294], [9.986, 2.435, 10.177], [9.79, 7.143, 1.369], [2.188, 5.515, 3.674], [7.995, 4.82, 6.004], [0.918, 5.772, 8.916], [1.194, 0.784, 8.686], [10.739, 8.047, 10.176], [7.004, 7.668, 7.927], [2.05, 6.671, 6.256], [0.403, 4.688, 5.689], [1.436, 2.165, 0.273], [6.423, 1.304, 2.15], [3.983, 7.903, 4.69], [9.538, 5.44, 3.289], [5.895, 3.717, 4.149], [5.796, 10.153, 9.112], [8.493, 9.512, 6.608], [1.519, 7.959, 2.402], [3.587, 5.717, 8.31], [7.301, 7.078, 2.35], [0.65, 3.202, 2.756], [8.078, 3.503, 1.55], [7.732, 8.615, 10.546], [7.689, 0.595, 8.007], [5.785, 9.362, 3.694], [1.258, 3.222, 7.73]], "Sn": [[2.123, 7.202, 8.162], [5.704, 0.902, 7.761], [4.027, 4.524, 3.833], [4.11, 9.926, 4.847], [9.454, 9.201, 0.488], [0.84, 1.423, 6.824], [4.253, 9.066, 9.949], [4.013, 5.289, 10.25], [0.939, 9.817, 9.559], [2.033, 7.42, 4.38], [10.405, 8.809, 6.422], [6.007, 4.182, 6.157], [9.225, 5.082, 1.292], [9.227, 7.468, 3.284], [6.373, 2.791, 0.754], [5.256, 6.786, 7.729], [2.986, 1.643, 9.914], [9.724, 4.188, 6.643], [1.885, 1.739, 3.416], [0.975, 9.841, 2.637], [4.666, 0.237, 1.873]], "Zn": [[8.775, 0.702, 6.205], [7.993, 6.778, 6.431], [7.165, 9.744, 5.101], [7.605, 4.27, 9.238], [9.933, 6.517, 9.157], [10.635, 1.336, 0.893], [8.43, 0.415, 2.675], [6.196, 1.759, 4.277], [0.344, 4.732, 3.834], [2.182, 4.589, 6.612], [1.165, 7.066, 0.561], [8.6, 1.231, 9.74]], "Zr": [[5.875, 7.292, 3.886], [7.733, 9.449, 8.61], [0.477, 3.715, 9.558]]}}, "run_times": ["r²SCAN response to a field in our DFT code, 4 runs (98 to 101 atoms): 27 to 32 s each on one H100."]}